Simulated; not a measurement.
{"formula": "Cs2Pu3O8(SeO3)2", "space_group": "P-1", "property": "relaxed structure and formation energy", "method": {"name": "r²SCAN", "program": "dft", "known_error": "On compounds of Pa to Cm in our tests, with or without rVV10, it missed over 50 measured formation enthalpies by 0.07 to 0.08 eV per atom and 147 volumes by 2.2% on average."}, "notes": ["The values with spin–orbit coupling rest on a further run, with no atom moved and the spins started along c. All the others leave it out. With Pa to Cm we haven't tested the coupling's effect on the formation energy against measurement, and it can differ much between functionals and between programs.", "The hull is built from a list of measured and predicted phases of these elements, in the same method. Most of those were relaxed by a learned potential and then loosely by DFT, which in a few left the potential's cell as it was.", "In our tests the cohesive energies of Th to Cm missed by up to 1 eV per atom.", "The density takes Pu's mass number as 244.", "A label such as Pu1 counts that element's sites, in the structure's order.", "Our list of phases has no other structure of this formula, so none was compared.", "A partly filled 5f shell has several states in r²SCAN, and a calculation can end in one that is up to 0.1 eV per atom above the lowest, with another gap and another ranking of the magnetic orders.", "The moments on plutonium are the spins alone, without the orbital moment, which opposes the spin and is usually as large or larger. The real moments on plutonium, and their order, may be quite different, or they may vanish.", "Plutonium has no stable isotope, so this crystal is radioactive.", "r²SCAN can choose the wrong magnetic order, or give one to a crystal that really has none."], "caution": "Some of these results are doubtful; see the notes after them.", "values": {"formation_energy_eV_per_atom": -2.193, "energy_above_hull_meV_per_atom": 0, "cohesive_energy_eV_per_atom": 4.86, "band_gap_eV": 1.14, "gap_is_direct": false, "least_direct_gap_eV": 1.17, "density_g_per_cm3": 5.65, "volume_Å3_per_atom": 19.3, "magnetic_order": "ferromagnetic", "kind_of_order_is_decided_in_this_method": false, "net_moment_μB_per_formula_unit": 6.0, "formation_energy_with_spin_orbit_eV_per_atom": -2.239, "band_gap_with_spin_orbit_eV": 1.09, "dimensions_of_bonding": 3, "is_polar": false, "nearest_neighbours_Å": {"Se–O": 1.69, "Pu–O": 1.77, "Cs–O": 3.02}, "neighbours": {"Cs": "10 O at 3.02 to 4.00 Å [2 more O at 4.14 to 4.22 Å]", "Pu1": "8 O (2 at 1.77, 2 at 2.22 and 4 at 2.57 to 2.75 Å, the nearest two 180° apart)", "Pu2": "7 O (2 at 1.77 to 1.78 and 5 at 2.25 to 2.44 Å, the nearest two 177° apart) [distorted PuO₇ pentagonal bipyramid]", "Se": "3 O (2 at 1.69 and 1 at 1.72 Å) [SeO₃ trigonal pyramid]", "O1": "1 Se at 1.72 Å, 2 Pu at 2.44 and 2.57 Å and 1 Cs at 3.53 Å", "O2 and O7": "1 Pu at 1.77 to 1.78 Å and 2 Cs at 3.12 to 3.35 Å", "O3": "1 Se at 1.69 Å, 1 Pu at 2.38 Å and 1 Cs at 3.04 Å", "O4": "3 Pu (1 at 2.22, 1 at 2.25 and 1 at 2.27 Å) and 1 Cs at 3.27 Å", "O5": "1 Se at 1.69 Å and 2 Pu at 2.44 and 2.75 Å", "O6": "1 Pu at 1.77 Å and 2 Cs at 3.02 and 4.00 Å"}, "shortest_distances_of_other_pairs_Å": {"Pu–Pu": 3.68, "Cs–Se": 3.98}, "lowest_mixture_of_other_formulas": [{"formula": "Cs2SeO4", "space_group": "Pnma", "share_of_atoms": 0.333, "formation_energy_eV_per_atom": -1.561, "structure_is_from": "the Materials Project"}, {"formula": "PuO2(SeO3)", "space_group": "P2_1/m", "share_of_atoms": 0.333, "formation_energy_eV_per_atom": -1.93, "structure_is_by_analogy": true}, {"formula": "PuO2", "space_group": "Fm-3m", "share_of_atoms": 0.286, "formation_energy_eV_per_atom": -3.581, "structure_is_from": "the Materials Project"}, {"formula": "O2", "space_group": "C2/m", "share_of_atoms": 0.048, "formation_energy_eV_per_atom": -0.028, "structure_is_from": "the Materials Project"}], "energy_above_that_mixture_meV_per_atom": -5}, "structure": {"cell": {"a": 6.924, "b": 7.654, "c": 8.723, "alpha": 112.08, "beta": 99.41, "gamma": 101.41}, "sites": [["Cs", "2i", 0.2825, 0.6597, 0.1938], ["Pu", "1a", 0, 0, 0], ["Pu", "2i", 0.4058, 0.8049, 0.7803], ["Se", "2i", 0.1451, 0.3167, 0.4315], ["O", "2i", 0.0374, 0.7133, 0.7429], ["O", "2i", 0.0705, 0.1845, 0.9267], ["O", "2i", 0.2768, 0.5542, 0.4962], ["O", "2i", 0.3135, 0.969, 0.0171], ["O", "2i", 0.281, 0.1851, 0.3143], ["O", "2i", 0.3683, 0.9756, 0.6954], ["O", "2i", 0.4336, 0.6231, 0.8552]], "relaxed_in": "r²SCAN", "before_relaxation": {"source": "a guess, made by putting other elements into another crystal's structure, and relaxing or resizing it with learned potentials", "space_group": "P-1", "cell": {"a": 6.875, "b": 7.836, "c": 8.76, "alpha": 113.36, "beta": 99.45, "gamma": 98.72}, "sites": [["Cs", "2i", 0.2987, 0.6628, 0.2087], ["Pu", "1a", 0, 0, 0], ["Pu", "2i", 0.3957, 0.8107, 0.7752], ["Se", "2i", 0.1519, 0.3227, 0.4462], ["O", "2i", 0.0246, 0.7464, 0.7453], ["O", "2i", 0.0439, 0.1767, 0.9196], ["O", "2i", 0.2304, 0.5596, 0.499], ["O", "2i", 0.3119, 0.9863, 0.0242], ["O", "2i", 0.3362, 0.2265, 0.3639], ["O", "2i", 0.3594, 0.9814, 0.6926], ["O", "2i", 0.4233, 0.6292, 0.8473]]}}, "notes_on_the_results": {"notes": ["DFT reaches this structure both by itself and after a learned potential has taken the relaxation's first steps. No distortion of lower symmetry was looked for, except any that an order of spins or orbitals brings, so the crystal may be unstable against one.", "The crystal's relaxation moved far from the starting structure.", "Through its 8 O, Pu1 shares edges with 4 Pu and 2 Se. Through its 7 O, Pu2 shares edges with 3 Pu, and corners with 3 Se. Through its 3 O, Se shares an edge with 1 Pu, and corners with 3 Pu. That count leaves out Cs.", "The formation energy is relative to bcc Cs, distorted δ-Pu (not its usual form, antiferromagnetic in r²SCAN, unlike the real metal), trigonal Se and O₂ molecules.", "The magnetic order is undecided, since the lowest states are too close to rank with confidence.", "The band gap is indirect, from Γ to the zone-boundary point k = (0.5, 0, 0). Both edges of the gap belong to the majority spin. The least direct gap within one spin lies at Γ. r²SCAN puts the filled 5f levels of plutonium too high and the empty ones too low, so the real gap may be much wider than r²SCAN's, as it was by 1.5 to 2 eV in our tests of three dioxides. Here k is in the reciprocal axes of the conventional cell."]}, "run_times": {"relaxation_and_ground_state": ["The learned potential PET-OMat, first guess at the structure, which DFT may not use (21 atoms): 16 s on 4 vCPUs (AMD EPYC).", "r²SCAN single point, 48 runs (spin-polarised): from 21 s (21 atoms, 18 k-points, light settings) to 24 min (84 atoms, 9 k-points, light settings) on 16 vCPUs, summing to 95 min.", "r²SCAN single point (21 atoms, 18 k-points, light settings): 41 s on 4 vCPUs (Intel Xeon).", "r²SCAN relaxation, 2 runs (21 atoms, spin-polarised): 7.4 min (36 k-points, 13 steps) and 12 min (48 k-points, 15 steps) on 16 vCPUs (Intel Xeon).", "r²SCAN single point with band energies, 3 runs (21 atoms, spin-polarised): from 63 s (18 k-points, bands at 16 k-points) to 4.6 min (96 k-points, bands at 104 k-points) on 16 vCPUs (Intel Xeon), summing to 8.2 min.", "r²SCAN+SOC single point with band energies (21 atoms, 18 k-points, bands at 16 k-points): 6.7 min on 16 vCPUs (Intel Xeon).", "Together these used 34 vCPU-hours."]}}